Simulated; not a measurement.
{"formula": "Ca5Al6O14", "space_group": "Cmc2_1", "property": "band gap", "method": {"name": "HSE06, without phonons or spin–orbit coupling, but for the values that name the coupling", "program": "dft"}, "notes": ["Coordinates of k are in the reciprocal axes of the conventional cell."], "structure": {"cell": {"a": 11.264, "b": 10.977, "c": 10.283}, "sites": [["Ca", "4a", 0, 0.0245, 0], ["Ca", "8b", 0.1416, 0.3182, 0.0423], ["Ca", "8b", 0.1586, 0.3936, 0.4917], ["Al", "4a", 0, 0.201, 0.3019], ["Al", "4a", 0, 0.4988, 0.7785], ["Al", "8b", 0.1435, 0.1459, 0.7325], ["Al", "8b", 0.2442, 0.0985, 0.2657], ["O", "4a", 0, 0.1272, 0.6737], ["O", "4a", 0, 0.1987, 0.1329], ["O", "4a", 0, 0.3544, 0.3528], ["O", "4a", 0, 0.4929, 0.1093], ["O", "8b", 0.1271, 0.4358, 0.8562], ["O", "8b", 0.1263, 0.1317, 0.3703], ["O", "8b", 0.1593, 0.1488, 0.9015], ["O", "8b", 0.2152, 0.2767, 0.6656], ["O", "8b", 0.2261, 0.0249, 0.6566]], "relaxed_in": "r²SCAN", "starting_structure": "a measured one from the Crystallography Open Database"}, "values": {"band_gap_eV": 5.99, "gap_type": "indirect, but nearly direct", "valence_top_at": "zone-boundary point k = (1, 0, 0)", "conduction_bottom_at": "Γ", "least_direct_gap_eV": 6.0, "least_direct_gap_at": "Γ", "band_gap_with_spin_orbit_eV": 5.99}, "ground_state": {"method": "r²SCAN", "program": "dft", "energy_above_hull_meV_per_atom": 0, "band_gap_eV": 4.99, "magnetic_order": "none"}, "notes_on_the_results": {"notes": ["Spin–orbit coupling doesn't change the gap in r²SCAN on this structure, and so is taken not to change HSE06's."], "on_the_method": {"known_error": "In our tests on crystals other than halides to which it gave 4 to 6 eV, HSE06 missed 14 measured band gaps by 0.4 eV on average, nearly always too narrow, and 28 edges of absorption by as much, either way."}}, "run_times": {"this_property": ["HSE06 single point (50 atoms, 8 k-points): 3.1 min on 16 vCPUs (Intel Xeon).", "r²SCAN+SOC single point with band energies (50 atoms, 16 k-points, with a search for the band edges): 71 min on 16 vCPUs (Intel Xeon).", "Together these used 20 vCPU-hours.", "Of these, the runs added for a study of the band edges with spin–orbit coupling used 19 vCPU-hours."]}}